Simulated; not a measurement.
{"formula": "Sr2RhO5", "space_group": "Pnma", "property": "band gap", "method": {"name": "HSE06, without phonons or spin–orbit coupling", "program": "dft", "known_error": "In our one test on a magnet of a 4d or 5d metal HSE06's gap was about 2 eV wider than the measured one, and in 44 magnetic insulators of 3d metals it missed by 0.7 eV on average."}, "notes": ["Whether the gap is direct is judged in the zone of the magnetic cell, which is twice as large as the crystal's primitive cell and folds its bands.", "The remaining notes are on the crystal's structure and ground state.", "r²SCAN can choose the wrong magnetic order, or give one to a crystal that really has none."], "caution": "The crystal's structure or ground state is in some doubt; see the notes after the results.", "values": {"band_gap_eV": 1.55, "gap_type": "indirect", "least_direct_gap_eV": 1.59}, "structure": {"cell": {"a": 7.105, "b": 5.478, "c": 10.947}, "sites": [["Sr", "4c", 0.0249, 0.25, 0.208], ["Sr", "4c", 0.3215, 0.25, 0.9181], ["Rh", "4c", 0.316, 0.25, 0.5635], ["O", "4a", 0, 0, 0], ["O", "4c", 0.2127, 0.25, 0.3982], ["O", "4c", 0.4599, 0.25, 0.7065], ["O", "8d", 0.1606, 0.5002, 0.6151]], "relaxed_in": "r²SCAN", "starting_structure": "a calculated one from the Alexandria database"}, "ground_state": {"method": "r²SCAN", "program": "dft", "energy_above_hull_meV_per_atom": 8, "band_gap_eV": 0.74, "magnetic_order": "antiferromagnetic"}, "notes_on_the_results": {"notes": ["The remaining notes are on the crystal's structure and ground state.", "The ground state leaves out spin–orbit coupling, which is strong on Rh, and can change or remove the moments, and with them the order and any gap."]}, "run_times": {"this_property": ["HSE06 single point with band energies (64 atoms, 6 k-points, bands at 9 k-points, spin-polarised): 4.1 min on 32 vCPUs (Intel Xeon)."]}}